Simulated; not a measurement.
{"film": "amorphous In–Y oxide (In:Y = 5:1)", "defect": "one added H", "method": "Plane-wave PAW DFT in our DFT code, at the one k-point (¼, ¼, ¼) and at the film's own fixed lattice. r²SCAN found the structures, with the middle of a smooth cutoff at 330 eV in the searches and then at 540 eV. HSE06, DD-PBE0 and HISS are single points at those structures, at 510 eV. DD-PBE0 has 1/ε∞ = 0.248 of exact exchange, by the film's calculated ε∞, and HISS is a double range-separated hybrid. An even number of electrons was relaxed without spin, and then tested for a lower magnetic state in r²SCAN, but in the hybrids only at saddles with a narrow gap. \"HSE06, relaxed\" is no single point, but has each structure converged again in HSE06. At each charge DFT relaxed starting structures about the site, and for a full shell that stayed there a learned potential proposed more. The lowest form at the site was taken, which needn't be the lowest in the cell. Where hops were searched, it then settled, step by step, into any lower minimum that it reaches with its electrons kept, either over less than 0.2 eV or, if that minimum is no hop away, by a way no higher than its lowest hop. Values are for the settled form unless they say otherwise. H was searched throughout one sphere, of radius 3.5 Å about an O, so its forms lie at different places. At +1 it's a hydroxyl. At −1 it was searched as H⁻ on metal, and separately as a hydroxyl beside two electrons that metals trap within 4.2 Å of the H, and a level takes the lower of those in each method unless it says otherwise. That second search mostly began by drawing two metals together as the O between them made way, or by making room for a lone pair on any Sn, Sb or Ge. It had no learned potential, hops or settling, so how fast its form arises is unknown, and charge 0 wasn't started from it. A formation energy has the Fermi level at the conduction edge, counts O from ½O₂ and H from ½H₂ at rest, and has Kumagai and Oba's correction for a charge's images. A level (q/q′) is the Fermi level at which those charges tie. Levels are counted from the same method's conduction edge in the perfect cell, with its atoms at rest, so a negative one is in the gap and a positive one in the band. A hop moves an O or H by over 1.5 Å to another site, or changes what an H is bonded to. It keeps any trapped electrons at every minimum and saddle on its way, and in r²SCAN has a barrier back of at least 0.15 eV. Its barrier is r²SCAN's highest saddle over the start, with no zero-point energy or correction for images. Where it has several, those within 0.1 eV of that one were tested too, and some lower ones, as where its prefactor is large. Its rate adds the waiting time over any of them that lengthens the wait by a quarter or more in some method. An untested one may still be the slowest. A rate is along that one way, and counts no time in any minimum but the start. A hop's end may fall further. A single hop may be undone, so these aren't the activation energies of diffusion. Rates are from harmonic transition-state theory with quantum modes and no thermal expansion, times Skodje and Truhlar's tunnelling factor for a parabolic barrier. A prefactor is one saddle's rate divided by exp(−barrier/kT), so it includes the zero-point energy, which the barrier leaves out. Every method's rate has r²SCAN's prefactor, in which any other mode within 15 cm⁻¹ of zero counts as 15. A site that has no such form, as one that traps nothing, has no value. A hop is a site's lowest of its sort in r²SCAN, even where the defect would sooner ionise. A site has no value where none of that sort was converged, and may have none where its search suggests a lower one, so those that have one needn't be typical. Nor has it one in a method in which the hop is shallow, with a filled level at its start or a counted saddle over the conduction edge or within 0.3 eV of it. Two sites of a cell that give the same values, as where they lead to one form, count once. Each quantity is over the sites that have it in all the methods shown, and a method that lacks over a fifth of its sites isn't shown. Sites are grouped by the metals about the vacant site, the hydroxyl's O or the hydride, and for a level about the O that was taken out.", "film's_making": "The film is modelled by 6 cubic and periodic cells of 150 atoms, with no surface and no hydrogen of their own. They're fully oxidised (In at +3, Y at +3), so no cation dopes them, and they have no carriers. A learned potential cooled each from a melt, at 30 K/ps from 1,900 to 700 K, at no pressure. Its cations began mixed at random, and cells so small can't show whether they would separate. 2 more of this film's cells were dropped for beginning to crystallise. r²SCAN relaxed the cells to zero pressure, though a cube keeps a shear stress, mostly of 1 to 2 GPa, and aged them: it put a vacancy (neutral, and +2) or a proton at each O, or a hydride beside each metal atom, relaxed, undid that and relaxed again, and kept forms that were over 0.04 eV lower with no O–O or metal–metal bond. A wider search can still find lower ones. A sputtered or ALD film isn't made so, and its structure may differ.", "known_errors": {"levels": "A random sample of defects was repeated, across some tens of amorphous oxides of In or Sn with various other cations. At the same structures, 34 r²SCAN levels differed in VASP by 0.03 eV, and 70 formation energies by 0.05 (root mean squares; 2 and 4% of the gap). From each method's conduction edge, 136 levels lay on average 0.53 eV higher in r²SCAN than in the RPA with G₀W₀'s edge, and 0.38 higher in HSE06 (20 and 14% of G₀W₀'s gap). DD-PBE0's and HISS's differed from the RPA's by 2 and 4% of it (root mean squares), though their gaps are 19 and 23% wider. None of those was a one-electron level, or that of a hydroxyl's own search. At 16 sites in ten oxides with other cations than In, Ga and Zn, about 50% more starts were added to r²SCAN's search for a hydroxyl at −1. Fourteen kept their energy within 0.05 eV. One came out 0.09 eV higher, and one 0.74 lower, which lowers its level by about a third of r²SCAN's gap. The following tests are of the same methods in amorphous In–Ga–Zn oxides. At 34 sites r²SCAN's search was repeated with twice the effort and another seed. Of their 60 forms, 49 kept their energy within 0.05 eV. Seven came out lower, by up to 0.4 eV (about 30% of r²SCAN's gap), and four higher, by up to 0.75. Forms in five compositions were relaxed again in cells eight times as large, in r²SCAN at the lower cutoff and with no new search. Some bare vacancies then gave their electrons to the band, and fell by 0.4 to 1.5 eV (30% of r²SCAN's gap or more), so the small cell can hold forms that a film wouldn't. They were all three neutral ones whose filled level lay within 0.3 eV of the conduction edge, three of 13 from there to 0.7, and seven of nine at +1 within 0.6, but none of 13 deeper forms. With electrons kept at the defect, 39 levels moved by 0.05 eV (root mean square; 4% of that gap), and 81 formation energies by 0.06, but 20 others, in which more than five atoms move over 0.5 Å, by 0.18 (15%). Those tests were made before the hydroxyl was searched at −1. With about twice the starts its energy stayed within 0.05 eV at 17 of 24 sites, fell at six, by up to 0.3 eV (about 25% of r²SCAN's gap), and rose at one, by 0.4. A site then also starts from the whole cell's other minima, which lowered about one in eight, by a median of 0.3 eV and up to 1.2. Others may be missed by as much. In cells eight times as large, 20 forms with two electrons trapped beside one H were relaxed again too. Five of the nine whose filled level lay over r²SCAN's conduction edge or within 0.3 eV of it gave them to the band, but none of 11 deeper ones. With their electrons kept, their levels moved by 0.05 eV (root mean square; 3% of r²SCAN's gap). With the hydroxyl, 13 r²SCAN levels differed in VASP by 0.02 eV (2% of the gap), and 11 lay on average 0.57 eV over the RPA's, HSE06's 0.36 over, DD-PBE0's 0.04 under and HISS's 0.06 over (19, 12, 1 and 2% of G₀W₀'s gap). The correction for images puts its whole charge at the H, which by a model of two point charges lowers its level by about 0.02 eV.", "hops": "A random sample of defects was repeated, across some tens of amorphous oxides of In or Sn with various other cations. At the same structures, 55 r²SCAN barriers differed in VASP by 0.04 eV (root mean square; 5% of their mean). Against the RPA at the same structures, 227 barriers differed by 14% of their mean in r²SCAN, 8% in HSE06, 7% in DD-PBE0 and 18% in HISS (root mean squares). On average r²SCAN's were 7% lower, and HISS's 7% higher. The following tests are of the same methods in amorphous In–Ga–Zn oxides, and not in this film. At 34 sites r²SCAN's search was repeated with twice the effort and another seed. Of their 50 lowest barriers, 37 stayed within 0.05 eV. The rest moved by a median of 24%, and three several-fold, mostly as the defect began in another form. At the full cutoff and with opposite finite differences, 12 hops' r²SCAN prefactors moved by 0.08 of a decade (root mean square; 20%), but the harmonic approximation itself wasn't tested. Converged again in cells eight times as large, in r²SCAN at the lower cutoff, 61 barriers moved by 0.10 eV (root mean square; 12% of their mean), and most where the defect rearranges the film widely. Nine more had saddles whose filled level lay over r²SCAN's conduction edge or within 0.3 eV of it, and at least four of those ionised. Even with their electrons kept at the defect, the nine fell by 25% on average (17% in HSE06 at those structures), and two by over 75%. "}, "lab_check": {"levels": "Nothing that this method gives for defects in this film has been checked against measurements. Against six measured amorphous oxides with Sn or Mg, HSE06's gaps were on average 31% too narrow, and HISS's and DD-PBE0's 12 and 15% off (root mean squares). What follows is of the same method in oxides of In, Ga and Zn alone. We found no measured thermodynamic level or formation energy of this defect in an amorphous film, so those and their trends with composition are unchecked. r²SCAN and HSE06 make H a shallow donor in crystalline ZnO, In₂O₃ and β-Ga₂O₃, as H or muonium is observed to be, while DD-PBE0 and HISS put its (+1/−1) level 0.3 eV under β-Ga₂O₃'s conduction edge. In dense amorphous InGaZnO₄ each method makes the lowest H⁺ stabler than the lowest H⁻ up to the conduction edge, in all eight cells, and in HSE06 no neutral atom was stable at any of 58 sites, as measured carriers and muons imply. A hydroxyl beside two trapped electrons, which was searched after that check, is stabler than the cell's lowest H⁺ at the edge in one of them in DD-PBE0 and HISS, and in none in r²SCAN or HSE06. With no bar set, H⁻'s filled level there (at the 50 or so sites where it stood out from the valence band) was on average 27% shallower in HSE06 than a measured state that grows with H but may be OH's, and 3 to 6% deeper in HISS and DD-PBE0. Five of hydrogen's harmonic wavenumbers in crystalline ZnO and In₂O₃ were 5.3% from measured ones in r²SCAN (root mean square, with the stretches' anharmonicity taken out), which just misses our bar of 5%. HSE06's gap of amorphous InGaZnO₄ is 21% under measured ones, and DD-PBE0's and HISS's are 8 to 9% over.", "hops": "Nothing that this method gives for defects in this film has been checked against measurements. Against six measured amorphous oxides with Sn or Mg, HSE06's gaps were on average 31% too narrow, and HISS's and DD-PBE0's 12 and 15% off (root mean squares). What follows is of the same method in oxides of In, Ga and Zn alone. We found no measurement of single hops in a film, or of H⁻'s, so only H⁺'s long-range diffusion was tested. For H⁺ in crystalline In₂O₃, HSE06's diffusivity at 450 °C was 6 times the measured one, within our bar of 30 times, but its activation energy was 44% (0.21 eV) too high, which misses our bar of 25%. In amorphous InGaZnO₄, HSE06's diffusivity (a geometric mean of eight cells) was off from four measured ones by a factor of 12 (from the logarithms' root mean square), within the bar of 30, being about 12 times too low at 100 °C and 19 times too high at 400. Its activation energy was 54% (0.44 eV) over the slope through those four, which misses the bar of 25%, and the other methods' were 46 to 68% over. The search was widened after the first comparison, in which HSE06 had a factor of 14 and 61%. The four are from one study, by way of a later paper's figure, of films rich in H whose ratio we took to be 1:1:1, and don't lie on one line: deuterium's slope up to 200 °C is 0.89 eV, and H's from 300 °C is 1.29. In crystalline ZnO, where we set no bar as measured slopes disagree, HSE06's diffusivity at 300 °C was about 85 times two measured ones, which traps may lower. Models of films' anneals and transistors' drift that were built on like calculations have missed their tests against measurements."}, "density_g/cm³": 6.63, "sites": "12 in 6 cells, each chosen at random, apart from its cell's others", "mean_gap_eV": {"HSE06": 2.46, "DD-PBE0": 3.14, "HISS": 3.32, "HSE06, relaxed": 2.53}, "other_sites_by_their_stable_charge_at_the_conduction_edge,_before_any_hop": {"HSE06": {"+1": 12}, "DD-PBE0": {"+1": 12}, "HISS": {"+1": 11, "−1": 1}, "HSE06, relaxed": {"+1": 12}}, "the level (+1/−1) from the conduction edge, in eV": {"sites": 12, "mean": {"HSE06": 0.63, "DD-PBE0": 0.32, "HISS": 0.39, "HSE06, relaxed": 0.59}, "standard_deviation": {"HSE06": 0.17, "DD-PBE0": 0.17, "HSE06, relaxed": 0.17}, "least": {"HSE06": 0.36, "DD-PBE0": 0.05, "HISS": -0.01, "HSE06, relaxed": 0.33}, "most": {"HSE06": 1.01, "DD-PBE0": 0.71, "HISS": 0.77, "HSE06, relaxed": 0.97}, "note": "At 6 of those 12 sites it rests on a form that is shallow in r²SCAN, with a filled level over the conduction edge or within 0.3 eV of it, and half or more of such forms ionised in a larger cell of an In–Ga–Zn oxide."}, "the level (+1/−1) from the conduction edge once each charge has made the most downhill of its lowest few hops, if any, in eV": {"sites": 12, "mean": {"HSE06": 0.63, "DD-PBE0": 0.33, "HISS": 0.39, "HSE06, relaxed": 0.59}, "standard_deviation": {"HSE06": 0.17, "DD-PBE0": 0.17, "HSE06, relaxed": 0.17}, "least": {"HSE06": 0.36, "DD-PBE0": 0.05, "HISS": -0.01, "HSE06, relaxed": 0.33}, "most": {"HSE06": 1.01, "DD-PBE0": 0.71, "HISS": 0.77, "HSE06, relaxed": 0.97}, "note": "At 6 of those 12 sites it rests on a form that is shallow in r²SCAN, with a filled level over the conduction edge or within 0.3 eV of it, and half or more of such forms ionised in a larger cell of an In–Ga–Zn oxide."}, "the formation energy at charge +1, in eV": {"sites": 12, "mean": {"HSE06": -0.73, "DD-PBE0": -0.43, "HISS": -0.45, "HSE06, relaxed": -0.7}, "standard_deviation": {"HSE06": 0.26, "DD-PBE0": 0.26, "HISS": 0.29, "HSE06, relaxed": 0.26}, "least": {"HSE06": -1.14, "DD-PBE0": -0.84, "HISS": -0.88, "HSE06, relaxed": -1.12}, "most": {"HSE06": -0.28, "DD-PBE0": 0.02, "HISS": 0.07, "HSE06, relaxed": -0.24}, "HSE06's_mean_by_the_metals": {"In2Y": "-0.74 at 4 sites", "In3": "-0.65 at 5 sites"}}, "the formation energy at charge −1, in eV": {"sites": 12, "mean": {"HSE06": 0.52, "DD-PBE0": 0.22, "HISS": 0.33, "HSE06, relaxed": 0.48}, "standard_deviation": {"HSE06": 0.32, "DD-PBE0": 0.32, "HISS": 0.34, "HSE06, relaxed": 0.32}, "least": {"HSE06": 0.24, "DD-PBE0": -0.07, "HISS": -0.09, "HSE06, relaxed": 0.18}, "most": {"HSE06": 1.43, "DD-PBE0": 1.13, "HISS": 1.26, "HSE06, relaxed": 1.39}, "note": "At 6 of those 12 sites it rests on a form that is shallow in r²SCAN, with a filled level over the conduction edge or within 0.3 eV of it, and half or more of such forms ionised in a larger cell of an In–Ga–Zn oxide."}, "the highest filled Kohn–Sham level with over 8% on H, where that is near or over the valence edge, at charge −1, from the conduction edge, in eV": {"sites": 10, "mean": {"HSE06": -1.92, "DD-PBE0": -2.59, "HISS": -2.68, "HSE06, relaxed": -1.96}, "standard_deviation": {"HSE06": 0.16, "DD-PBE0": 0.16, "HISS": 0.17, "HSE06, relaxed": 0.15}, "least": {"HSE06": -2.13, "DD-PBE0": -2.81, "HISS": -2.92, "HSE06, relaxed": -2.16}, "most": {"HSE06": -1.67, "DD-PBE0": -2.34, "HISS": -2.39, "HSE06, relaxed": -1.73}, "note": "It leaves out any site whose level is buried in the valence band in one of these methods, and so may be too shallow."}, "the trapped electrons' Kohn–Sham level, where it's the highest filled one, at charge −1, from the conduction edge, in eV": {"sites": 12, "mean": {"HSE06": -0.8, "DD-PBE0": -1.44, "HISS": -1.24, "HSE06, relaxed": -0.92}, "standard_deviation": {"HSE06": 0.24, "DD-PBE0": 0.25, "HISS": 0.28, "HSE06, relaxed": 0.23}, "least": {"HSE06": -1.15, "DD-PBE0": -1.8, "HISS": -1.64, "HSE06, relaxed": -1.26}, "most": {"HSE06": -0.31, "DD-PBE0": -0.93, "HISS": -0.66, "HSE06, relaxed": -0.49}, "note": "It leaves out any site whose level is buried in the valence band in one of these methods, and so may be too shallow. At 6 of those 12 sites it rests on a form that is shallow in r²SCAN, with a filled level over the conduction edge or within 0.3 eV of it, and half or more of such forms ionised in a larger cell of an In–Ga–Zn oxide."}, "the level (+1/−1) from the conduction edge with H⁻ alone at −1, in eV": {"sites": 12, "mean": {"HSE06": 0.92, "DD-PBE0": 0.61, "HISS": 0.61, "HSE06, relaxed": 0.88}, "standard_deviation": {"HSE06": 0.26, "DD-PBE0": 0.26, "HISS": 0.3, "HSE06, relaxed": 0.26}, "least": {"HSE06": 0.36, "DD-PBE0": 0.05, "HISS": -0.01, "HSE06, relaxed": 0.33}, "most": {"HSE06": 1.3, "DD-PBE0": 0.99, "HISS": 1.06, "HSE06, relaxed": 1.27}}, "the formation energy at charge −1 with H⁻ alone, in eV": {"sites": 12, "mean": {"HSE06": 1.11, "DD-PBE0": 0.8, "HISS": 0.78, "HSE06, relaxed": 1.07}, "standard_deviation": {"HSE06": 0.35, "DD-PBE0": 0.36, "HISS": 0.41, "HSE06, relaxed": 0.36}, "least": {"HSE06": 0.35, "DD-PBE0": 0.03, "HISS": -0.09, "HSE06, relaxed": 0.32}, "most": {"HSE06": 1.6, "DD-PBE0": 1.29, "HISS": 1.3, "HSE06, relaxed": 1.55}}, "the energy at charge −1 of the hydroxyl beside trapped electrons, over H⁻'s, in eV": {"sites": 12, "mean": {"HSE06": -0.57, "DD-PBE0": -0.55, "HISS": -0.41, "HSE06, relaxed": -0.57}, "standard_deviation": {"HSE06": 0.44, "DD-PBE0": 0.44, "HISS": 0.43, "HSE06, relaxed": 0.44}, "least": {"HSE06": -1.19, "DD-PBE0": -1.18, "HISS": -1.0, "HSE06, relaxed": -1.22}, "most": {"HSE06": 0.28, "DD-PBE0": 0.3, "HISS": 0.39, "HSE06, relaxed": 0.29}, "note": "At 6 of those 12 sites it rests on a form that is shallow in r²SCAN, with a filled level over the conduction edge or within 0.3 eV of it, and half or more of such forms ionised in a larger cell of an In–Ga–Zn oxide."}, "log10 of the rate per second of the lowest hop found at charge +1 (the proton moves to another O), at 100 °C": {"sites": 12, "mean": {"HSE06": 4.7, "DD-PBE0": 4.7, "HISS": 4.2, "HSE06, relaxed": 4.7}, "standard_deviation": {"HSE06": 3.7, "DD-PBE0": 3.7, "HISS": 3.8, "HSE06, relaxed": 3.8}}, "log10 of the rate per second of the lowest hop found at charge +1 (the proton moves to another O), at 250 °C": {"sites": 12, "mean": {"HSE06": 7.1, "DD-PBE0": 7.0, "HISS": 6.7, "HSE06, relaxed": 7.1}, "standard_deviation": {"HSE06": 2.7, "DD-PBE0": 2.7, "HISS": 2.7, "HSE06, relaxed": 2.7}}, "log10 of the rate per second of the lowest hop found at charge +1 (the proton moves to another O), at 400 °C": {"sites": 12, "mean": {"HSE06": 8.4, "DD-PBE0": 8.4, "HISS": 8.1, "HSE06, relaxed": 8.4}, "standard_deviation": {"HSE06": 2.1, "DD-PBE0": 2.1, "HISS": 2.1, "HSE06, relaxed": 2.2}, "note": "At 1 of the 12 sites the hop is too fast for the theory in some method, and the mean takes its formula's rate all the same, up to kT/h."}, "log10 of the rate per second of the lowest hop found at charge −1 (H moves among the metals), at 100 °C": {"sites": 12, "mean": {"HSE06": 2.1, "DD-PBE0": 2.1, "HISS": 1.4}, "standard_deviation": {"HSE06": 4.0, "DD-PBE0": 4.0, "HISS": 4.6}}, "log10 of the rate per second of the lowest hop found at charge −1 (H moves among the metals), at 250 °C": {"sites": 12, "mean": {"HSE06": 5.2, "DD-PBE0": 5.2, "HISS": 4.7}, "standard_deviation": {"HSE06": 2.7, "DD-PBE0": 2.7, "HISS": 3.2}}, "log10 of the rate per second of the lowest hop found at charge −1 (H moves among the metals), at 400 °C": {"sites": 12, "mean": {"HSE06": 6.9, "DD-PBE0": 6.9, "HISS": 6.6}, "standard_deviation": {"HSE06": 2.1, "DD-PBE0": 2.1, "HISS": 2.4}}, "log10 of the rate per second of the lowest hop found at charge −1 (from H on metal to a hydroxyl), at 100 °C": {"sites": 4, "mean": {"HSE06": 0.4, "DD-PBE0": 0.2, "HISS": -2.1, "HSE06, relaxed": 0.4}, "standard_deviation": {"HSE06": 6.0, "DD-PBE0": 6.0, "HISS": 6.1, "HSE06, relaxed": 6.2}}, "log10 of the rate per second of the lowest hop found at charge −1 (from H on metal to a hydroxyl), at 250 °C": {"sites": 4, "mean": {"HSE06": 4.1, "DD-PBE0": 4.0, "HISS": 2.3, "HSE06, relaxed": 4.1}, "standard_deviation": {"HSE06": 4.3, "DD-PBE0": 4.3, "HISS": 4.4, "HSE06, relaxed": 4.4}}, "log10 of the rate per second of the lowest hop found at charge −1 (from H on metal to a hydroxyl), at 400 °C": {"sites": 4, "mean": {"HSE06": 6.2, "DD-PBE0": 6.1, "HISS": 4.8, "HSE06, relaxed": 6.2}, "standard_deviation": {"HSE06": 3.3, "DD-PBE0": 3.3, "HISS": 3.4, "HSE06, relaxed": 3.4}}}